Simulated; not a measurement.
{"formula": "Mg3CuZn2", "space_group": "Cmcm", "property": "Bader charges", "method": {"name": "r²SCAN, with Bader's analysis of the density", "program": "our DFT code", "known_error": "In our tests on over 100 crystals, our DFT code's and VASP's mean charges of an element differed by 0.01 e in the median, and by about 0.3 e at most, in perchlorates, where our DFT code's match a calculation with all the electrons."}, "notes": ["Sites are numbered by element in the order of the structure's list, and are given only where an element's atoms differ by 0.05 e or more.", "A Bader charge is not an oxidation state: in a salt it's usually smaller, and in an alloy it also counts how the atoms share the space.", "Our own script averages the atoms' charges, and gives any maximum of the density on a bond between two like atoms of a non-metal or metalloid to those atoms.", "Electrons between the atoms, as in an electride, count as an atom's unless the density has a maximum there."], "values": {"mean_charges_e": {"Mg": 1.37, "Cu": -2.09, "Zn": -0.91}, "charges_of_unlike_sites_e": {"Mg1": 1.28, "Mg2": 1.41}, "mean_basin_volumes_Å3": {"Mg": 8.2, "Cu": 30.1, "Zn": 23.4}, "electrons_outside_the_atoms_per_formula_unit": 0.2}, "structure": {"cell": {"a": 8.162, "b": 9.92, "c": 5.106}, "sites": [["Mg", "4c", 0, 0.0784, 0.25], ["Mg", "8g", 0.1729, 0.7696, 0.25], ["Cu", "4c", 0, 0.3362, 0.25], ["Zn", "8e", 0.3238, 0, 0]], "relaxed_in": "r²SCAN", "starting_structure": "a calculated one from the Alexandria database"}, "ground_state": {"method": "r²SCAN", "program": "our DFT code", "energy_above_hull_meV_per_atom": 92, "magnetic_order": "none"}, "notes_on_the_results": {"notes": ["The density has maxima away from the nuclei, whose 0.20 electrons per formula unit belong to no atom."]}, "run_times": {"this_property": ["Our DFT code, r²SCAN single point with Bader charges (12 atoms, 448 k-points): 30 s on 16 vCPUs (Intel Xeon)."]}}